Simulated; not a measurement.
{"formula": "Ru2HfSb", "space_group": "P4/mmm", "property": "Mössbauer parameters", "of": {"nucleus": "121Sb"}, "method": {"name": "r²SCAN", "program": "dft", "known_error": "In our tests its isomer shifts missed 16 measured ones by 0.5 mm/s on average, and its quadrupole couplings missed 83 measured ones of various elements, three of them Sb's, by 10% in the median."}, "notes": ["The parameters are for atoms at rest. Velocities are for the γ ray of 37.13 keV. The coupling is eQVzz, for the ground level's tabulated quadrupole moment Q of −543 mb (Stone, IAEA, INDC(NDS)-0833, 2021).", "The isomer shift is against InSb, from the density at the nucleus by a straight line that is fitted to the measured shifts of 16 sites. In our tests that line put InSb itself at +0.47 mm/s, and not at zero. How well it ranks similar crystals hasn't been tested.", "Spin–orbit coupling is left out, which can move the gradients at and beside Hf and Sb. In our tests it moved some heavy elements' by next to nothing, and Bi's in Bi₂Se₃ by over half."], "caution": "Some of these results are doubtful; see the notes after them.", "values": {"sites": {"Sb": {"isomer_shift_mm_per_s": 2.54, "quadrupole_coupling_mm_per_s": -0.84, "Vzz_1e21_V_per_m2": 1.92, "asymmetry": 0, "Vzz_axis": "along c"}}}, "structure": {"cell": {"a": 4.37, "c": 3.48}, "sites": [["Ru", "2e", 0, 0.5, 0.5], ["Hf", "1a", 0, 0, 0], ["Sb", "1c", 0.5, 0.5, 0]], "relaxed_in": "r²SCAN", "starting_structure": "a calculated one from the Alexandria database"}, "ground_state": {"method": "r²SCAN", "program": "dft", "energy_above_hull_meV_per_atom": 105, "magnetic_order": "none"}, "notes_on_the_results": {"notes": ["At Sb, a coarser mesh of k-points changes the quadrupole coupling by 0.09 mm/s.", "By Löwdin's projections, Sb's valence shell holds 1.44 s and 3.28 p electrons, of which the p orbital along the axis of Vzz holds 1.05 electrons, and the two across it 1.11 each on average. These counts move charge from anions to cations, so they compare only between sites with like neighbours, and to about 0.03 electron. In our tests an imbalance of under 0.2 electron followed the gradient poorly. In a few test crystals an s electron was worth about −19 mm/s of shift, and a p electron +1.", "The remaining notes are on the crystal's structure and ground state.", "Another structure of this formula, one built by analogy with a form of HfTc₂Sb, in space group I4/mmm, lies 8 meV per atom below the crystal."]}, "run_times": {"this_property": ["r²SCAN single point with electric field gradients (4 atoms, 14,904 k-points): 17 s on 16 vCPUs (AMD EPYC).", "r²SCAN single point with electric field gradients (4 atoms, 5,746 k-points): 23 s on 4 vCPUs (AMD EPYC).", "r²SCAN single point (4 atoms, 3,146 k-points): 21 s on 4 vCPUs (AMD EPYC).", "Together these used 7.5 vCPU-minutes."]}}